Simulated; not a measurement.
{"formula": "Ba2LaNbO6", "space_group": "Fm-3m", "property": "relaxed structure and formation energy", "method": {"name": "r²SCAN", "program": "dft", "known_error": "On oxides and halides in our tests, it missed measured formation enthalpies by 0.07 eV per atom and volumes by 1% on average. Its competing phases and elements may have used any of our builds. Put on one zero, their energies agreed within 0.13 meV per atom in nine of ten, but about one magnetic run in fifty ended in another state."}, "notes": ["A learned potential took the relaxation's first steps, and DFT finished it. No distortion of lower symmetry was looked for, except any that an order of spins or orbitals brings, so the crystal may be unstable against one.", "The hull is built from a list of measured and predicted phases of these elements, in the same method. Most of those were relaxed by a learned potential and then loosely by DFT, which in a few left the potential's cell as it was.", "In our tests the cohesive energies of 22 transition metals missed by 0.4 eV per atom on average, and a compound carries its elements' errors in proportion.", "The formation energy is relative to bcc Ba, double hcp La, bcc Nb and O₂ molecules.", "In a wide-gap oxide of Ti, V, Nb, Ta, Mo or W, the gap in r²SCAN is typically 0 to 15% below the measured edge of absorption, by our tests."], "structure": {"cell": {"a": 8.697}, "sites": [["Ba", "8c", 0.25, 0.25, 0.25], ["La", "4a", 0, 0, 0], ["Nb", "4b", 0.5, 0.5, 0.5], ["O", "24e", 0.2709, 0, 0]], "relaxed_in": "r²SCAN", "before_relaxation": {"source": "a calculated one from the Materials Project", "space_group": "Fm-3m", "cell": {"a": 8.783}, "sites": [["Ba", "8c", 0.25, 0.25, 0.25], ["La", "4a", 0, 0, 0], ["Nb", "4b", 0.5, 0.5, 0.5], ["O", "24e", 0.2694, 0, 0]]}}, "values": {"formation_energy_eV_per_atom": -3.27, "energy_above_hull_meV_per_atom": 26, "cohesive_energy_eV_per_atom": 6.42, "band_gap_eV": 3.58, "gap_is_direct": false, "least_direct_gap_eV": 3.62, "density_g_per_cm3": 6.08, "volume_Å3_per_atom": 16.45, "magnetic_order": "none", "dimensions_of_bonding": 3, "is_polar": false, "nearest_neighbours_Å": {"Nb–O": 1.99, "La–O": 2.36, "Ba–O": 3.08}, "neighbours": {"Ba": "12 O at 3.08 Å [BaO₁₂ cuboctahedron]", "La": "6 O at 2.36 Å [LaO₆ octahedron]", "Nb": "6 O at 1.99 Å [NbO₆ octahedron]", "O": "1 Nb at 1.99 Å, 1 La at 2.36 Å and 4 Ba at 3.08 Å"}, "shortest_distances_of_other_pairs_Å": {"Ba–La": 3.77, "Ba–Nb": 3.77}, "lowest_mixture_of_other_formulas": [{"formula": "Ba4Nb2O9", "space_group": "P6_3/m", "share_of_atoms": 0.75, "formation_energy_eV_per_atom": -3.145, "structure_is_from": "the Materials Project"}, {"formula": "La2O3", "space_group": "P-3m1", "share_of_atoms": 0.25, "formation_energy_eV_per_atom": -3.683, "structure_is_from": "the Materials Project"}], "energy_above_that_mixture_meV_per_atom": 10}, "measured": ["Measured on Ba2LaNbO6 (C2/m): volume 15.61 Å³/atom (300 K, diffraction).", "Measured on Ba2LaNbO6 (C2/m): volume 16.10 Å³/atom (diffraction)."], "notes_on_the_results": {"notes": ["Through its 12 O, Ba shares faces with 6 Ba, 4 La and 4 Nb, and corners with 12 Ba. Through its 6 O, La shares faces with 8 Ba, and corners with 6 Nb. Through its 6 O, Nb shares faces with 8 Ba, and corners with 6 La.", "The crystal lies 26 meV per atom above another structure of this formula, a measured one (COD 1528503) in space group C2/m. That structure has a formation energy of −3.296 eV per atom and 16.2 Å³ per atom, and is listed with 10 atoms in its primitive cell. On its own mesh of k-points, that structure's gap is 3.6 eV in r²SCAN.", "No moments survive from a start with parallel spins.", "The band gap is indirect, from Γ to X. The least direct gap lies at a point near k = (0.48, 0, 0). Here k is in the reciprocal axes of the conventional cell."]}, "run_times": {"relaxation_and_ground_state": ["The learned potential PET-MAD, first guess at the structure, which DFT may not use (10 atoms): 12 s on 4 vCPUs (Intel Xeon).", "r²SCAN single point, 2 runs (10 atoms): 9 s (6×6×6 k-mesh) and 11 s (4×4×4 k-mesh, spin-polarised) on 4 vCPUs (Intel Xeon).", "r²SCAN relaxation (10 atoms, 4×4×4 k-mesh, 5 steps): 14 s on 4 vCPUs (Intel Xeon).", "r²SCAN single point with band energies, 2 runs (10 atoms, 4×4×4 k-mesh): 9 s (bands at 27 k-points) and 10 s (bands at 32 k-points) on 4 vCPUs (Intel Xeon).", "Together these used 4.3 vCPU-minutes."]}}